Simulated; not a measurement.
{"formula": "Si5O(PO4)6", "space_group": "R-3", "property": "electric field gradients and quadrupole couplings", "method": {"name": "r²SCAN", "program": "dft", "known_error": "In our tests on 74 crystals, 83 quadrupole couplings of various elements lay typically 10% from the measured ones, and within 25% four times in five, though small ones can be far off."}, "notes": ["The gradients are for atoms at rest. Vzz is the tensor's principal value of largest size. A coupling is the size of eQVzz/h, for the isotope's tabulated quadrupole moment Q (Stone, IAEA, INDC(NDS)-0833, 2021). A site's number counts its element's sites in the structure's order.", "The remaining notes are on the crystal's structure and ground state.", "The gap in r²SCAN is typically 20 to 30% too narrow, by our tests."], "values": {"sites": {"Si1": {"Vzz_1e21_V_per_m2": -0.51, "asymmetry": 0.0}, "Si2": {"Vzz_1e21_V_per_m2": -0.049, "asymmetry": 0.0}, "Si3": {"Vzz_1e21_V_per_m2": 0.22, "asymmetry": 0.0}, "P": {"Vzz_1e21_V_per_m2": 3.14, "asymmetry": 0.63}, "O1": {"Vzz_1e21_V_per_m2": 10.4, "asymmetry": 0.0, "Vzz_axis": "along c (towards a neighbouring Si)", "isotope": "17O", "quadrupole_coupling_size_MHz": 6.42, "highest_NQR_line_MHz": 1.93}, "O2": {"Vzz_1e21_V_per_m2": 12.2, "asymmetry": 0.21, "Vzz_axis": "at right angles to c", "isotope": "17O", "quadrupole_coupling_size_MHz": 7.53, "highest_NQR_line_MHz": 2.24}, "O3": {"Vzz_1e21_V_per_m2": 12.5, "asymmetry": 0.16, "Vzz_axis": "towards a neighbouring P", "isotope": "17O", "quadrupole_coupling_size_MHz": 7.71, "highest_NQR_line_MHz": 2.3}, "O4": {"Vzz_1e21_V_per_m2": 12.8, "asymmetry": 0.11, "Vzz_axis": "towards a neighbouring P", "isotope": "17O", "quadrupole_coupling_size_MHz": 7.9, "highest_NQR_line_MHz": 2.37}, "O5": {"Vzz_1e21_V_per_m2": 11.4, "asymmetry": 0.35, "Vzz_axis": "at 16° to its shortest bond (to P)", "isotope": "17O", "quadrupole_coupling_size_MHz": 7.05, "highest_NQR_line_MHz": 2.07}}}, "structure": {"cell": {"a": 7.868, "c": 24.196}, "sites": [["Si", "3a", 0, 0, 0], ["Si", "6c", 0, 0, 0.1799], ["Si", "6c", 0, 0, 0.4342], ["P", "18f", 0.0191, 0.2856, 0.9075], ["O", "3b", 0, 0, 0.5], ["O", "18f", 0.0206, 0.8188, 0.4101], ["O", "18f", 0.0647, 0.2092, 0.9593], ["O", "18f", 0.0804, 0.8742, 0.7783], ["O", "18f", 0.0828, 0.87, 0.1374]], "relaxed_in": "r²SCAN", "starting_structure": "a calculated one from the Materials Project"}, "ground_state": {"method": "r²SCAN", "program": "dft", "energy_above_hull_meV_per_atom": 0, "magnetic_order": "none"}, "notes_on_the_results": {"notes": ["By Löwdin's projections, O2's p orbital along the axis of Vzz holds 1.52 electrons, and the two across it 1.82 each on average; O3's p orbital along the axis of Vzz holds 1.51 electrons, and the two across it 1.81 each on average; O4's p orbital along the axis of Vzz holds 1.51 electrons, and the two across it 1.82 each on average. These counts move charge from anions to cations, so they compare only between sites with like neighbours, and to about 0.03 electron. In our tests such counts followed large changes of a gradient, but not always those of about 10%."]}, "run_times": {"this_property": ["r²SCAN single point with electric field gradients (36 atoms, 100 k-points): 7 s on 16 vCPUs (AMD EPYC).", "r²SCAN single point (36 atoms, 100 k-points): 13 s on 16 vCPUs (AMD EPYC).", "Together these used 5.3 vCPU-minutes."]}}